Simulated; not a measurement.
{"subject": "Diffusion of N along the Σ5 (210)[001] symmetric tilt boundary of Ta (bcc)", "series": ["Solutes and the host's own atoms diffusing along the Σ5 (210)[001] symmetric tilt boundary of Ta (bcc), in which the moving element changes", "Diffusion of N along grain boundaries of Ta (bcc), in which the boundary changes", "Diffusion of N along the Σ5 (210)[001] symmetric tilt boundary of metals, in which the host changes"], "method": "Plane-wave PAW r²SCAN, at a cutoff of 510 eV, with no spin–orbit coupling, zero-point energy, tunnelling or entropy. The periodic cell has 224 sites and one defect, 12.4 Å from its images. Its size is fixed, as are the atoms at its second boundary, 14.1 Å away. The perfect crystal's cell has 128 sites, and meshes that are about as dense. A learned potential proposed the defect's forms and the hops between them, some of several atoms at once, within about 4.5 Å of the boundary. An optimiser of ours then relaxed on r²SCAN's forces the forms that might be lowest, and the forms and saddles of the lowest routes, aiming at 0.03 eV/Å, on 3 k-points and with a Gaussian smearing of 0.25 eV. Those runs had no spin. Hops in which atoms pass from site to site in a ring round the cell were left out. Each relaxed hop was traced from end to end, in steps that move no atom by more than about 1 Å, so a short one may have no points but its ends and its top. No frequencies were calculated. Each energy is a single point on 15 k-points, with a search for lower electronic states, extrapolated from a smearing of 0.15 eV. There the program solves a few k-points and interpolates to the rest, and the search's trials take a coarser mesh. The other methods are such single points on r²SCAN's deciding structures, on 15 k-points, scaled to their own volume of Ta: PBEsol (480 eV, lengths × 0.9924) and RPBE (480 eV, lengths × 1.0104). Lengths, charges and moments are r²SCAN's. A route is a chain of hops that carries N on without end, at least partly along the named direction, and its migration barrier is its highest point over that defect's lowest form. Each activation energy counts from the lowest state in its own cell, so where the boundary binds the mover it can have a higher one than the crystal and still carry more. An activation energy adds the cost of forming that defect from the lowest state of N in the same cell, with the host's atoms taken from or given to the perfect crystal. N was made to travel only as an interstitial.", "known_errors": "In random cases without a gap, a second search, twice as hard and on another potential, changed the easiest direction's value by 0.03 eV on average (2% of the mean value), and by over 0.1 eV in 4 of 32, and the other direction's by 0.02 eV on average (1% of the mean value), and by over 0.1 eV in 3 of 32. In tests, mostly of metals' grain boundaries, a new search in a cell of about twice the area changed the easiest direction's value by 0.15 eV on average (8% of the mean value), and by over 0.1 eV in 7 of 12, and the other direction's by 0.13 eV on average (6% of the mean value), and by over 0.1 eV in 3 of 11. One ordered boundary or interface at 0 K isn't a real one, which is more disordered and has many routes.", "lab_check": "This sort missed its lab check, of activation energies in metals. Differences between guests in one metal were off by 0.41 eV, or 148% of their measured size. Differences between metals' self-diffusion were off by 0.50 eV, or 54% of their measured size. Most guests' measurements are of the triple product, which includes segregation, and were compared with the route's top over the guest in the perfect crystal. The median of three of our higher-energy boundaries stood for a polycrystal. Each was taken in its easiest direction, though a real polycrystal needs the harder ones too.", "clean_boundary": {"method": "r²SCAN", "crystal": "bcc", "sigma": 5, "disorientation_deg": 36.87, "energy_J_m2": 1.432, "excess_volume_A": 0.26, "roomiest_hole_radius_A": 2.14, "roomiest_hole_radius_in_the_bulk_A": 1.85, "repeat_in_coincidence_cells": 3, "found_by": "A search of 24,190 trials on interatomic potentials, ranked by the learned PET-MAD, varied the grains' slide, the boundary's number of atoms and its repeat, at the crystal's composition. r²SCAN relaxed the lowest candidates, and this is the lowest of those that ended soundly, or the simplest that ties with it. Another form lies within 3% of its energy.", "parted_faces": "That work of separation is to the faces that its cut leaves. "}, "in_the_perfect_crystal": [{"defect": "N on a site", "searched": {"PET-MAD": {"starts": 5, "forms": 1}, "r²SCAN": {"forms": 1}}, "forms": [{"form": "A", "N": {"neighbours_A": {"Ta": [2.11, 2.12, 2.12, 2.12, 2.12]}, "next_atom_beyond_those_A": 3.71, "Voronoi_volume_A3": 13.1, "from_the_nearest_Ta_site_A": 1.59, "Bader_charge_e": -1.74}, "over_the_lowest_form_eV": {"r²SCAN": 0.0}}], "lowest_form_over_the_lowest_state_of_N_here_eV": {"r²SCAN": 2.77, "PBEsol": 2.74, "RPBE": 2.51}}, {"defect": "N as an interstitial", "searched": {"PET-MAD": {"starts": 18, "forms": 1, "paths": 9}, "r²SCAN": {"forms": 1, "paths": 1}}, "forms": [{"form": "A", "N": {"neighbours_A": {"Ta": [2.02, 2.02, 2.22, 2.23, 2.23, 2.23]}, "next_atom_beyond_those_A": 3.7, "Voronoi_volume_A3": 10.0, "Bader_charge_e": -1.84}, "over_the_lowest_form_eV": {"r²SCAN": 0.0}}], "lowest_form_over_the_lowest_state_of_N_here_eV": {"r²SCAN": 0.0, "PBEsol": 0.0, "RPBE": 0.0}, "main_hops": [{"hop": 1, "between_forms": ["A", "A"], "atoms_that_move_A": [["N", 1.65]], "N_at_the_top": {"neighbours_A": {"Ta": [2.01, 2.01, 2.01, 2.01]}, "next_atom_beyond_those_A": 3.04, "Voronoi_volume_A3": 11.3, "Bader_charge_e": -1.7}, "top_over_its_two_ends_eV": {"r²SCAN": [1.55, 1.55]}, "top_over_the_lowest_form_eV": {"r²SCAN": 1.55}}], "lowest_route_in_any_direction": {"hops_in_a_repeat": 2, "repeat_A": 3.3, "highest_hop": 1, "migration_barrier_eV": {"r²SCAN": 1.55, "PBEsol": 1.55, "RPBE": 1.39}}}], "at_the_boundary": [{"defect": "N on a site", "searched": {"PET-MAD": {"starts": 35, "forms": 19}, "r²SCAN": {"forms": 1}}, "forms": [{"form": "A", "N": {"height_A": 4.37, "neighbours_A": {"Ta": [2.1, 2.14, 2.18, 2.19, 2.19, 2.22]}, "next_atom_beyond_those_A": 3.62, "Voronoi_volume_A3": 10.4, "from_the_nearest_Ta_site_A": 1.53, "Bader_charge_e": -1.84}, "host_atoms_well_off_their_sites": 1, "over_the_lowest_form_eV": {"r²SCAN": 0.0}}], "lowest_form_over_the_lowest_state_of_N_here_eV": {"r²SCAN": 1.24, "PBEsol": 1.3, "RPBE": 1.13}}, {"defect": "N as an interstitial", "searched": {"PET-MAD": {"starts": 200, "forms": 65, "paths": 629}, "r²SCAN": {"forms": 13, "paths": 13, "further_tops_looked_at": 11}}, "forms": [{"form": "A", "N": {"height_A": 4.28, "neighbours_A": {"Ta": [2.13, 2.13, 2.15, 2.17, 2.23, 2.24]}, "next_atom_beyond_those_A": 3.55, "Voronoi_volume_A3": 10.4, "Bader_charge_e": -1.82}, "over_the_lowest_form_eV": {"r²SCAN": 0.0}}, {"form": "B", "N": {"height_A": 1.96, "neighbours_A": {"Ta": [2.12, 2.14, 2.16, 2.17, 2.22, 2.26]}, "next_atom_beyond_those_A": 3.42, "Voronoi_volume_A3": 10.4, "Bader_charge_e": -1.84}, "over_the_lowest_form_eV": {"r²SCAN": 0.25}}, {"form": "C", "N": {"height_A": 1.22, "neighbours_A": {"Ta": [2.09, 2.1, 2.29, 2.38, 2.41, 2.44, 2.48]}, "next_atom_beyond_those_A": 3.68, "Voronoi_volume_A3": 11.0, "Bader_charge_e": -1.77}, "over_the_lowest_form_eV": {"r²SCAN": 0.45}}, {"form": "D", "N": {"height_A": 0.6, "neighbours_A": {"Ta": [2.1, 2.11, 2.13, 2.17, 2.25, 2.27]}, "next_atom_beyond_those_A": 3.39, "Voronoi_volume_A3": 10.4, "Bader_charge_e": -1.82}, "over_the_lowest_form_eV": {"r²SCAN": 0.66}}, {"form": "E", "N": {"height_A": 1.22, "neighbours_A": {"Ta": [2.06, 2.07, 2.16, 2.16, 2.33, 2.39]}, "next_atom_beyond_those_A": 3.44, "Voronoi_volume_A3": 10.7, "Bader_charge_e": -1.81}, "over_the_lowest_form_eV": {"r²SCAN": 0.68}}, {"form": "F", "N": {"height_A": 0.0, "neighbours_A": {"Ta": [2.02, 2.03, 2.05, 2.2, 2.2]}, "next_atom_beyond_those_A": 3.39, "Voronoi_volume_A3": 11.5, "Bader_charge_e": -1.74}, "over_the_lowest_form_eV": {"r²SCAN": 0.82}}, {"form": "G", "N": {"height_A": 2.82, "neighbours_A": {"Ta": [2.07, 2.08, 2.14, 2.2, 2.32, 2.39]}, "next_atom_beyond_those_A": 3.42, "Voronoi_volume_A3": 10.7, "Bader_charge_e": -1.81}, "over_the_lowest_form_eV": {"r²SCAN": 0.85}}, {"form": "H", "N": {"height_A": 0.0, "neighbours_A": {"Ta": [2.01, 2.01, 2.18, 2.19, 2.19]}, "next_atom_beyond_those_A": 3.23, "Voronoi_volume_A3": 11.6, "Bader_charge_e": -1.72}, "over_the_lowest_form_eV": {"r²SCAN": 1.47}}, {"form": "I", "N": {"height_A": 1.08, "neighbours_A": {"Ta": [2.04, 2.05, 2.23, 2.25, 2.33, 2.39]}, "next_atom_beyond_those_A": 3.2, "Voronoi_volume_A3": 11.2, "Bader_charge_e": -1.74}, "over_the_lowest_form_eV": {"r²SCAN": 1.6}}, {"form": "J", "N": {"height_A": 1.55, "neighbours_A": {"Ta": [2.04, 2.05, 2.21, 2.25, 2.29, 2.3]}, "next_atom_beyond_those_A": 3.44, "Voronoi_volume_A3": 10.7, "Bader_charge_e": -1.79}, "over_the_lowest_form_eV": {"r²SCAN": 1.85}}, {"form": "K", "N": {"height_A": 1.66, "neighbours_A": {"Ta": [1.99, 2.01, 2.17, 2.18, 2.23]}, "next_atom_beyond_those_A": 3.12, "Voronoi_volume_A3": 11.3, "Bader_charge_e": -1.73}, "over_the_lowest_form_eV": {"r²SCAN": 2.31}}], "lowest_form_over_the_lowest_state_of_N_here_eV": {"r²SCAN": 0.0, "PBEsol": 0.0, "RPBE": 0.0}, "main_hops": [{"hop": 1, "between_forms": ["D", "H"], "atoms_that_move_A": [["N", 1.62]], "N_at_the_top": {"height_A": 0.0, "neighbours_A": {"Ta": [2.07, 2.07, 2.23, 2.23]}, "next_atom_beyond_those_A": 2.62, "Voronoi_volume_A3": 12.0, "Bader_charge_e": -1.68}, "top_over_its_two_ends_eV": {"r²SCAN": [1.07, 0.26]}, "top_over_the_lowest_form_eV": {"r²SCAN": 1.73}}, {"hop": 2, "between_forms": ["E", "G"], "atoms_that_move_A": [["N", 1.82]], "N_at_the_top": {"height_A": 2.0, "neighbours_A": {"Ta": [2.02, 2.05, 2.1, 2.12]}, "next_atom_beyond_those_A": 2.77, "Voronoi_volume_A3": 12.2, "Bader_charge_e": -1.67}, "top_over_its_two_ends_eV": {"r²SCAN": [1.16, 1.0]}, "top_over_the_lowest_form_eV": {"r²SCAN": 1.84}}, {"hop": 3, "between_forms": ["E", "H"], "atoms_that_move_A": [["N", 1.55]], "N_at_the_top": {"height_A": 0.43, "neighbours_A": {"Ta": [2.01, 2.01, 2.03, 2.13]}, "next_atom_beyond_those_A": 2.91, "Voronoi_volume_A3": 12.5, "Bader_charge_e": -1.66}, "top_over_its_two_ends_eV": {"r²SCAN": [1.3, 0.51]}, "top_over_the_lowest_form_eV": {"r²SCAN": 1.98}}, {"hop": 4, "between_forms": ["F", "B"], "atoms_that_move_A": [["N", 2.31]], "N_at_the_top": {"height_A": 0.99, "neighbours_A": {"Ta": [1.97, 2.03]}, "next_atom_beyond_those_A": 2.3, "Voronoi_volume_A3": 12.1, "Bader_charge_e": -1.65}, "top_over_its_two_ends_eV": {"r²SCAN": [1.19, 1.76]}, "top_over_the_lowest_form_eV": {"r²SCAN": 2.01}}, {"hop": 5, "between_forms": ["I", "J"], "atoms_that_move_A": [["N", 1.3]], "N_at_the_top": {"height_A": 1.47, "neighbours_A": {"Ta": [2.0, 2.1, 2.12, 2.26, 2.37]}, "next_atom_beyond_those_A": 2.93, "Voronoi_volume_A3": 11.6, "Bader_charge_e": -1.71}, "top_over_its_two_ends_eV": {"r²SCAN": [0.62, 0.37]}, "top_over_the_lowest_form_eV": {"r²SCAN": 2.22}}, {"hop": 6, "between_forms": ["C", "K"], "atoms_that_move_A": [["N", 2.36]], "N_at_the_top": {"height_A": 1.66, "neighbours_A": {"Ta": [1.99, 2.01, 2.17, 2.18, 2.23]}, "next_atom_beyond_those_A": 3.12, "Voronoi_volume_A3": 11.3, "Bader_charge_e": -1.73}, "top": "Its higher end, as no barrier was found between the two.", "top_over_its_two_ends_eV": {"r²SCAN": [1.86, 0.0]}, "top_over_the_lowest_form_eV": {"r²SCAN": 2.31}}, {"hop": 7, "between_forms": ["K", "J"], "atoms_that_move_A": [["Ta", 0.74]], "Ta_at_the_top": {"height_A": 3.36, "neighbours_A": {"N": [1.99]}, "next_atom_beyond_those_A": 2.59, "Voronoi_volume_A3": 15.8, "Bader_charge_e": 0.12}, "top_over_its_two_ends_eV": {"r²SCAN": [0.05, 0.5]}, "top_over_the_lowest_form_eV": {"r²SCAN": 2.36}}], "lowest_route_along_[001]": {"hops_in_a_repeat": 11, "repeat_A": {"[001]": 9.91, "[1-20]": 0.0}, "highest_hop": 7, "migration_barrier_eV": {"r²SCAN": 2.36, "PBEsol": 2.31, "RPBE": 2.13}}, "lowest_route_along_[1-20]": {"hops_in_a_repeat": 6, "repeat_A": {"[001]": 0.0, "[1-20]": 7.39}, "highest_hop": 4, "migration_barrier_eV": {"r²SCAN": 2.01, "PBEsol": 1.99, "RPBE": 1.84}}}], "result": {"in the perfect crystal": {"carried_in_r²SCAN_by": "N as an interstitial", "activation_energy_eV": {"r²SCAN": 1.55, "PBEsol": 1.55, "RPBE": 1.39}}, "along [001]": {"carried_in_r²SCAN_by": "N as an interstitial", "activation_energy_eV": {"r²SCAN": 2.36, "PBEsol": 2.31, "RPBE": 2.13}}, "along [1-20]": {"carried_in_r²SCAN_by": "N as an interstitial", "activation_energy_eV": {"r²SCAN": 2.01, "PBEsol": 1.99, "RPBE": 1.84}}, "segregation_energy_eV_negative_if_bound": {"r²SCAN": -0.69, "PBEsol": -0.76, "RPBE": -0.65}, "easiest_top_over_the_lowest_state_in_the_perfect_crystal_eV": {"r²SCAN": 1.32, "PBEsol": 1.23, "RPBE": 1.19}, "easiest_direction_less_the_perfect_crystal_eV": {"r²SCAN": 0.46, "PBEsol": 0.44, "RPBE": 0.45}, "agreement": "The methods agree on the sign. In r²SCAN, PBEsol and RPBE the activation energy is higher along the boundary. They span 0.02 eV, or 4% of the largest.", "with_the_segregation_energy_counted": {"about": "That difference plus the segregation energy is the change in the activation energy of the flux of N, while it's dilute and in equilibrium with the perfect crystal. A strongly bound one soon fills its sites, and then gains less.", "easiest_direction_less_the_perfect_crystal_eV": {"r²SCAN": -0.23, "PBEsol": -0.32, "RPBE": -0.2}, "agreement": "The methods agree on the sign. In r²SCAN, PBEsol and RPBE that flux has a lower activation energy along the boundary. They span 0.12 eV, or 38% of the largest."}, "log10_rates": {"about": "The common logarithm of (kT/h) exp(−E/kT), per second, with that activation energy as E. The prefactor is assumed, and entropies and correlation are left out, so it may be off by a few powers of ten.", "at_100_C": {"easiest direction": {"r²SCAN": -14.3, "PBEsol": -14.0, "RPBE": -12.0, "spread": 2.3}, "perfect crystal": {"r²SCAN": -8.0, "PBEsol": -8.0, "RPBE": -5.9, "spread": 2.1}}, "at_400_C": {"easiest direction": {"r²SCAN": -1.9, "PBEsol": -1.8, "RPBE": -0.6, "spread": 1.3}, "perfect crystal": {"r²SCAN": 1.5, "PBEsol": 1.5, "RPBE": 2.7, "spread": 1.2}}}}, "structures": {"of": "N as an interstitial, at the boundary, relaxed in r²SCAN", "cell_A": [[9.9145, 7.3898, 0.0], [-9.9145, 7.3898, 0.0], [0.0, 0.0, 28.1144]], "boundary_at_z_A": 14.06, "symbols": "Ta Ta Ta Ta Ta Ta Ta Ta Ta Ta Ta Ta Ta Ta Ta Ta Ta Ta Ta Ta Ta Ta Ta Ta Ta Ta Ta Ta Ta Ta Ta Ta Ta Ta Ta Ta Ta Ta Ta Ta Ta Ta Ta Ta Ta Ta Ta Ta Ta Ta Ta Ta Ta Ta Ta Ta Ta Ta Ta Ta Ta Ta Ta Ta Ta Ta Ta Ta Ta Ta Ta Ta Ta Ta Ta Ta Ta Ta Ta Ta Ta Ta Ta Ta Ta Ta Ta Ta Ta Ta Ta Ta Ta Ta Ta Ta Ta Ta Ta Ta Ta Ta Ta Ta Ta Ta Ta Ta Ta Ta Ta Ta Ta Ta Ta Ta Ta Ta Ta Ta Ta Ta Ta Ta Ta Ta Ta Ta Ta Ta Ta Ta Ta Ta Ta Ta Ta Ta Ta Ta Ta Ta Ta Ta Ta Ta Ta Ta Ta Ta Ta Ta Ta Ta Ta Ta Ta Ta Ta Ta Ta Ta Ta Ta Ta Ta Ta Ta Ta Ta Ta Ta Ta Ta Ta Ta Ta Ta Ta Ta Ta Ta Ta Ta Ta Ta Ta Ta Ta Ta Ta Ta Ta Ta Ta Ta Ta Ta Ta Ta Ta Ta Ta Ta Ta Ta Ta Ta Ta Ta Ta Ta Ta Ta Ta Ta Ta Ta Ta Ta Ta Ta Ta Ta N", "lowest_form_A": [[2.48, 3.05, 0.0], [7.44, 1.54, 0.0], [0.8, 0.69, 0.02], [6.15, 6.2, 0.55], [5.23, 3.34, 0.74], [7.93, 4.27, 1.31], [3.5, 5.59, 1.38], [0.66, 5.25, 1.45], [4.3, 5.25, 26.66], [1.45, 5.59, 26.74], [6.94, 4.27, 26.8], [9.64, 3.34, 27.37], [8.72, 6.2, 27.56], [4.16, 0.69, 28.09], [2.48, 10.44, 0.0], [7.44, 8.93, 0.0], [0.8, 8.08, 0.02], [6.15, 13.59, 0.55], [5.23, 10.73, 0.74], [7.93, 11.66, 1.31], [3.5, 12.98, 1.38], [0.66, 12.64, 1.45], [4.3, 12.64, 26.66], [1.45, 12.98, 26.74], [6.94, 11.66, 26.8], [9.64, 10.73, 27.37], [8.72, 13.59, 27.56], [4.16, 8.08, 28.09], [8.53, 7.23, 2.2], [0.12, 2.44, 2.25], [2.09, 0.39, 2.35], [5.33, 0.46, 2.43], [3.68, 2.68, 2.87], [7.1, 2.39, 3.01], [5.55, 4.85, 3.44], [2.06, 4.77, 3.74], [8.81, 4.67, 3.84], [0.42, 6.95, 4.45], [3.7, 6.99, 4.5], [7.04, 7.0, 4.56], [2.0, 1.86, 5.06], [5.36, 1.84, 5.16], [8.76, 1.79, 5.17], [3.72, 4.08, 5.79], [7.06, 4.03, 5.87], [0.45, 4.04, 6.04], [2.09, 6.29, 6.66], [5.38, 6.25, 6.67], [8.69, 6.24, 6.71], [3.7, 1.09, 7.33], [0.42, 1.1, 7.39], [7.06, 1.06, 7.38], [5.39, 3.24, 7.86], [2.08, 3.33, 8.14], [8.7, 3.29, 8.21], [3.83, 5.54, 8.9], [0.41, 5.54, 8.89], [6.92, 5.48, 9.03], [2.07, 0.36, 9.5], [8.65, 0.39, 9.57], [5.35, 0.4, 9.6], [3.83, 2.7, 10.2], [6.95, 2.66, 10.28], [0.6, 2.53, 10.62], [2.1, 4.98, 11.05], [8.64, 4.72, 11.2], [0.34, 6.93, 11.62], [7.09, 7.01, 11.75], [5.17, 4.91, 11.76], [3.57, 0.15, 11.86], [5.63, 2.1, 12.64], [8.45, 1.81, 12.68], [2.99, 3.12, 12.75], [0.28, 4.05, 13.33], [1.2, 1.19, 13.52], [5.79, 6.7, 14.07], [7.45, 4.34, 14.1], [2.48, 5.83, 14.08], [9.14, 6.69, 14.1], [3.76, 1.17, 14.62], [4.69, 4.04, 14.81], [2.0, 3.11, 15.38], [6.4, 1.8, 15.45], [9.26, 2.12, 15.51], [1.38, 0.15, 16.27], [9.8, 4.93, 16.32], [7.82, 6.99, 16.42], [4.59, 6.93, 16.5], [6.23, 4.71, 16.94], [2.82, 4.99, 17.08], [4.37, 2.53, 17.52], [7.85, 2.62, 17.81], [1.11, 2.72, 17.92], [9.5, 0.43, 18.5], [6.21, 0.39, 18.56], [2.87, 0.38, 18.62], [7.9, 5.51, 19.13], [4.56, 5.53, 19.24], [1.16, 5.58, 19.24], [6.16, 3.3, 19.89], [2.86, 3.35, 19.98], [9.46, 3.34, 20.1], [7.82, 1.09, 20.72], [4.52, 1.12, 20.73], [1.22, 1.14, 20.77], [6.18, 6.24, 21.42], [9.48, 6.26, 21.45], [2.86, 6.29, 21.46], [4.5, 4.04, 22.08], [7.82, 4.03, 22.21], [1.2, 4.08, 22.29], [6.12, 1.8, 22.94], [9.51, 1.86, 22.94], [2.94, 1.87, 23.05], [7.83, 7.0, 23.56], [1.25, 7.0, 23.63], [4.54, 6.95, 23.68], [6.07, 4.66, 24.27], [2.88, 4.77, 24.36], [9.32, 4.85, 24.66], [7.77, 2.4, 25.1], [1.27, 2.68, 25.24], [9.54, 0.46, 25.68], [2.86, 0.39, 25.76], [4.84, 2.45, 25.86], [6.34, 7.23, 25.92], [8.54, 14.62, 2.2], [0.13, 9.84, 2.25], [2.1, 7.78, 2.35], [5.33, 7.85, 2.43], [3.69, 10.06, 2.88], [7.1, 9.78, 3.02], [5.54, 12.23, 3.46], [2.07, 12.15, 3.75], [8.8, 12.05, 3.85], [0.41, 14.34, 4.44], [3.7, 14.37, 4.48], [7.04, 14.38, 4.55], [2.02, 9.25, 5.08], [5.36, 9.23, 5.18], [8.74, 9.18, 5.19], [3.76, 11.46, 5.83], [7.04, 11.41, 5.92], [0.45, 11.42, 6.04], [2.08, 13.66, 6.66], [5.38, 13.63, 6.67], [8.69, 13.62, 6.71], [3.73, 8.51, 7.38], [0.44, 8.5, 7.4], [7.06, 8.47, 7.42], [5.42, 10.71, 8.03], [2.08, 10.73, 8.15], [8.71, 10.69, 8.24], [3.78, 12.95, 8.88], [0.37, 12.91, 8.9], [6.96, 12.9, 9.0], [2.08, 7.78, 9.54], [8.67, 7.79, 9.6], [5.39, 7.82, 9.63], [3.85, 10.09, 10.21], [7.04, 10.02, 10.33], [0.54, 9.94, 10.58], [2.13, 12.36, 11.04], [8.65, 12.11, 11.19], [0.39, 14.31, 11.64], [7.04, 14.38, 11.71], [5.08, 12.32, 11.8], [3.63, 7.48, 11.87], [5.62, 9.52, 12.61], [8.48, 9.21, 12.7], [2.96, 10.48, 12.74], [0.27, 11.42, 13.33], [1.2, 8.56, 13.5], [5.76, 14.08, 14.04], [7.43, 11.72, 14.05], [2.47, 13.22, 14.06], [9.11, 14.08, 14.09], [3.77, 8.56, 14.61], [4.68, 11.43, 14.79], [1.99, 10.49, 15.37], [6.42, 9.2, 15.44], [9.26, 9.53, 15.52], [1.38, 7.55, 16.26], [9.8, 12.33, 16.32], [7.82, 14.38, 16.42], [4.59, 14.3, 16.5], [6.23, 12.09, 16.93], [2.82, 12.37, 17.07], [4.36, 9.92, 17.51], [7.84, 10.01, 17.82], [1.11, 10.11, 17.91], [9.5, 7.82, 18.51], [6.21, 7.78, 18.56], [2.87, 7.77, 18.63], [7.9, 12.9, 19.12], [4.56, 12.92, 19.24], [1.16, 12.97, 19.23], [6.16, 10.69, 19.89], [2.87, 10.74, 19.97], [9.46, 10.73, 20.1], [7.82, 8.48, 20.72], [4.52, 8.51, 20.74], [1.22, 8.53, 20.76], [6.18, 13.63, 21.41], [9.48, 13.66, 21.45], [2.86, 13.68, 21.46], [4.5, 11.43, 22.08], [7.82, 11.42, 22.21], [1.2, 11.47, 22.29], [6.12, 9.19, 22.94], [9.51, 9.24, 22.94], [2.94, 9.26, 23.05], [7.83, 14.39, 23.56], [1.25, 14.38, 23.63], [4.54, 14.34, 23.68], [6.07, 12.05, 24.26], [2.89, 12.16, 24.36], [9.32, 12.24, 24.66], [7.77, 9.79, 25.1], [1.27, 10.06, 25.24], [9.54, 7.85, 25.68], [2.86, 7.78, 25.77], [4.84, 9.84, 25.87], [6.34, 14.62, 25.92], [5.38, 4.17, 9.78]], "top_of_the_easiest_route_A": [[2.48, 3.05, 0.0], [7.44, 1.54, 0.0], [0.8, 0.69, 0.02], [6.15, 6.2, 0.55], [5.23, 3.34, 0.74], [7.93, 4.27, 1.31], [3.5, 5.59, 1.38], [0.66, 5.25, 1.45], [4.3, 5.25, 26.66], [1.45, 5.59, 26.74], [6.94, 4.27, 26.8], [9.64, 3.34, 27.37], [8.72, 6.2, 27.56], [4.16, 0.69, 28.09], [2.48, 10.44, 0.0], [7.44, 8.93, 0.0], [0.8, 8.08, 0.02], [6.15, 13.59, 0.55], [5.23, 10.73, 0.74], [7.93, 11.66, 1.31], [3.5, 12.98, 1.38], [0.66, 12.64, 1.45], [4.3, 12.64, 26.66], [1.45, 12.98, 26.74], [6.94, 11.66, 26.8], [9.64, 10.73, 27.37], [8.72, 13.59, 27.56], [4.16, 8.08, 28.09], [8.53, 7.22, 2.2], [0.12, 2.44, 2.24], [2.09, 0.39, 2.35], [5.33, 0.46, 2.43], [3.68, 2.67, 2.87], [7.1, 2.39, 3.01], [5.54, 4.84, 3.45], [2.07, 4.76, 3.75], [8.8, 4.66, 3.85], [0.42, 6.94, 4.44], [3.71, 6.98, 4.5], [7.04, 6.99, 4.56], [2.01, 1.86, 5.05], [5.36, 1.84, 5.16], [8.75, 1.78, 5.17], [3.75, 4.07, 5.82], [7.04, 4.01, 5.9], [0.45, 4.03, 6.04], [2.1, 6.28, 6.67], [5.38, 6.24, 6.68], [8.68, 6.22, 6.7], [3.73, 1.12, 7.32], [0.41, 1.1, 7.36], [7.05, 1.07, 7.39], [5.42, 3.31, 8.01], [2.08, 3.34, 8.14], [8.71, 3.27, 8.21], [3.8, 5.56, 8.89], [0.4, 5.52, 8.9], [6.97, 5.47, 9.01], [2.04, 0.36, 9.43], [8.65, 0.37, 9.56], [5.34, 0.37, 9.58], [3.8, 2.68, 10.16], [7.01, 2.58, 10.26], [0.59, 2.53, 10.61], [2.17, 4.99, 11.05], [8.65, 4.72, 11.19], [0.35, 6.92, 11.63], [7.08, 7.01, 11.74], [5.22, 4.8, 11.9], [3.41, 0.06, 11.78], [5.43, 1.8, 12.43], [8.4, 1.91, 12.72], [2.94, 3.08, 12.72], [0.28, 4.07, 13.34], [1.16, 1.19, 13.51], [5.78, 6.69, 14.06], [7.64, 4.41, 14.38], [2.55, 5.8, 14.06], [9.16, 6.77, 14.14], [3.74, 1.11, 14.56], [4.73, 3.95, 14.76], [2.02, 3.09, 15.37], [6.42, 1.75, 15.39], [9.3, 2.12, 15.52], [1.39, 0.17, 16.28], [9.82, 4.94, 16.42], [7.84, 6.98, 16.45], [4.6, 6.91, 16.5], [6.22, 4.72, 16.97], [2.83, 4.98, 17.06], [4.36, 2.51, 17.47], [7.85, 2.63, 17.77], [1.12, 2.73, 17.92], [9.5, 0.44, 18.49], [6.22, 0.4, 18.54], [2.88, 0.39, 18.64], [7.9, 5.53, 19.15], [4.56, 5.53, 19.24], [1.17, 5.59, 19.23], [6.17, 3.3, 19.87], [2.87, 3.35, 19.97], [9.46, 3.36, 20.07], [7.83, 1.11, 20.71], [4.54, 1.12, 20.74], [1.23, 1.15, 20.78], [6.18, 6.25, 21.42], [9.49, 6.28, 21.46], [2.86, 6.29, 21.46], [4.5, 4.05, 22.07], [7.83, 4.04, 22.2], [1.2, 4.09, 22.29], [6.12, 1.81, 22.94], [9.52, 1.86, 22.94], [2.95, 1.88, 23.06], [7.83, 7.0, 23.56], [1.25, 7.0, 23.62], [4.54, 6.96, 23.68], [6.07, 4.66, 24.26], [2.89, 4.77, 24.36], [9.33, 4.85, 24.66], [7.78, 2.4, 25.09], [1.28, 2.68, 25.24], [9.54, 0.47, 25.69], [2.86, 0.4, 25.77], [4.84, 2.45, 25.87], [6.34, 7.23, 25.92], [8.54, 14.62, 2.2], [0.12, 9.84, 2.26], [2.09, 7.78, 2.35], [5.33, 7.85, 2.43], [3.69, 10.06, 2.88], [7.1, 9.78, 3.02], [5.54, 12.23, 3.46], [2.07, 12.14, 3.75], [8.81, 12.04, 3.85], [0.41, 14.33, 4.43], [3.7, 14.37, 4.48], [7.04, 14.37, 4.55], [2.02, 9.24, 5.07], [5.36, 9.22, 5.18], [8.75, 9.18, 5.17], [3.75, 11.45, 5.82], [7.05, 11.4, 5.91], [0.45, 11.41, 6.02], [2.08, 13.66, 6.64], [5.38, 13.63, 6.66], [8.69, 13.62, 6.7], [3.73, 8.5, 7.37], [0.43, 8.48, 7.39], [7.05, 8.46, 7.4], [5.41, 10.71, 8.01], [2.08, 10.71, 8.14], [8.71, 10.68, 8.23], [3.77, 12.93, 8.86], [0.38, 12.89, 8.87], [6.96, 12.87, 8.99], [2.08, 7.76, 9.54], [8.65, 7.76, 9.56], [5.38, 7.78, 9.63], [3.84, 10.07, 10.2], [7.02, 9.99, 10.29], [0.53, 9.92, 10.6], [2.1, 12.32, 11.02], [8.63, 12.1, 11.2], [0.36, 14.31, 11.62], [7.06, 14.36, 11.71], [5.07, 12.29, 11.78], [3.63, 7.49, 11.87], [5.64, 9.51, 12.6], [8.46, 9.23, 12.68], [2.98, 10.48, 12.74], [0.3, 11.45, 13.35], [1.21, 8.57, 13.49], [5.74, 14.01, 14.04], [7.49, 11.73, 14.16], [2.46, 13.21, 14.09], [9.09, 14.13, 14.07], [3.78, 8.56, 14.61], [4.7, 11.41, 14.81], [2.03, 10.48, 15.38], [6.43, 9.18, 15.44], [9.27, 9.55, 15.53], [1.4, 7.52, 16.25], [9.8, 12.33, 16.35], [7.82, 14.38, 16.4], [4.58, 14.32, 16.5], [6.23, 12.11, 16.95], [2.83, 12.37, 17.09], [4.38, 9.91, 17.51], [7.85, 10.02, 17.82], [1.15, 10.08, 17.92], [9.51, 7.83, 18.52], [6.21, 7.79, 18.57], [2.88, 7.77, 18.62], [7.9, 12.92, 19.13], [4.57, 12.93, 19.24], [1.18, 12.98, 19.25], [6.17, 10.7, 19.89], [2.88, 10.75, 19.98], [9.46, 10.75, 20.1], [7.82, 8.5, 20.73], [4.53, 8.51, 20.74], [1.23, 8.54, 20.76], [6.19, 13.64, 21.42], [9.49, 13.67, 21.44], [2.87, 13.69, 21.47], [4.51, 11.44, 22.08], [7.83, 11.43, 22.21], [1.2, 11.48, 22.29], [6.12, 9.2, 22.95], [9.52, 9.25, 22.95], [2.94, 9.27, 23.05], [7.84, 14.4, 23.55], [1.25, 14.39, 23.63], [4.55, 14.35, 23.68], [6.07, 12.06, 24.27], [2.89, 12.16, 24.36], [9.32, 12.25, 24.67], [7.78, 9.79, 25.1], [1.27, 10.07, 25.24], [9.54, 7.86, 25.69], [2.86, 7.79, 25.76], [4.84, 9.84, 25.86], [6.34, 14.62, 25.92], [6.58, 3.27, 13.06]]}, "run_times": ["search for forms and paths on the learned potential PET-MAD, 12 runs (128 to 225 atoms): 1 to 909 s each on 8 vCPUs (AMD EPYC 9755, Intel Xeon).", "search for forms and paths on the learned potential PET-MAD (225 atoms): 9,892 s on 16 vCPUs (Intel Xeon 6975P-C).", "force constants on the learned potential PET-MAD, from which DFT's optimiser starts, 14 runs (224 to 225 atoms): 77 to 232 s each on 8 vCPUs (AMD EPYC 9755).", "r²SCAN relaxations of forms, paths and saddles in the DFT code, 17 runs (224 to 225 atoms): 39 to 172 s each on one H100.", "r²SCAN single point, with a search for lower electronic states, in the DFT code, 23 runs (128 to 225 atoms): 52 to 174 s each on one H100.", "PBEsol stresses of the perfect crystal, for its lattice, in the DFT code (1 atoms): 38 s on 16 vCPUs (Intel Xeon).", "PBEsol single point, with a search for lower electronic states, in the DFT code, 11 runs (128 to 225 atoms): 18 to 85 s each on one H100.", "RPBE stresses of the perfect crystal, for its lattice, in the DFT code (1 atoms): 9 s on 16 vCPUs (Intel Xeon).", "RPBE single point, with a search for lower electronic states, in the DFT code, 11 runs (128 to 225 atoms): 19 to 93 s each on one H100.", "r²SCAN relaxations of forms, paths and saddles in the DFT code, in which at least one calculation stopped for want of memory, 3 runs: 524 to 767 s each on 8 vCPUs (Intel Xeon).", "r²SCAN relaxations of forms, paths and saddles in the DFT code, 3 runs (128 to 129 atoms): 383 to 1,519 s each on 16 vCPUs (AMD EPYC, Intel Xeon)."]}